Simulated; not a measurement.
{"formula": "C2H10F10N2Np2", "space_group": "C2/c", "property": "orbital make-up of the electronic states", "method": {"name": "r²SCAN+rVV10, with Löwdin's projections of the states", "program": "our DFT code", "known_error": "In our tests on 61 crystals, our DFT code and VASP agreed within 0.05 eV on a centre and 1 point on a share nine times in ten, but another choice of orbitals often changes a share by 10 to 60% of itself, and typically moves a centre by 0.1 eV, or by 0.3 for an early metal's d and 0.7 for a metal's p."}, "notes": ["Our DFT code projects the states on free atoms' orbitals, made orthogonal by Löwdin's method, and our own script averages over energy, so counts and shares are approximate.", "A shell's centre is the mean energy of the middle 80% of its filled states, over all its element's atoms, and its marks are the means around their 10% and 90% points. Its count includes its share of the bonds, so a formally empty shell has one too.", "Energies are from the valence-band top, and states are counted down to −12 eV. A shell may have gaps between its marks, so its centre is a mean and needn't be a level. Weight in a distant band can pull a mark far out, and the centre too.", "In reality the 5f states of Np are much changed by spin–orbit coupling and by correlation, which are left out, so their figures are only a rough guide.", "The shares of the highest filled and the lowest empty state are means over any states that are degenerate with them. Those within 0.3 eV can differ, since a flatter band nearby can outweigh that state.", "The rest of the states lies in shells that aren't named, such as most elements' outer s, or in no orbital, as between the atoms. Most metals' empty p shells aren't projected on, so their neighbours' counts and shares take in part of that weight.", "The d shell of Np is wide enough to take in part of the neighbours' states, so its weight in the filled states can be too high.", "The remaining notes are on the crystal's structure and ground state.", "A partly filled 5f shell has several states in r²SCAN, and a calculation can end in one that is up to 0.1 eV per atom above the lowest, with another gap and another ranking of the magnetic orders.", "The ground state's moments on neptunium are the spins alone, without the orbital moments that spin–orbit coupling brings. The real moments on neptunium, and their order, may be quite different, or they may vanish.", "r²SCAN puts the filled 5f levels of neptunium too high and the empty ones too low, so the real gap may be much wider than r²SCAN's, as it was by 1.5 to 2 eV in our tests of three dioxides.", "With spin–orbit coupling a gap in r²SCAN+rVV10 is usually too narrow, so it needn't be nearer the real one than the gap without.", "r²SCAN+rVV10 can choose the wrong magnetic order, or give one to a crystal that really has none."], "caution": "Some of these results are doubtful; see the notes after them.", "structure": {"cell": {"a": 15.838, "b": 6.964, "c": 8.74, "beta": 89.89}, "sites": [["N", "8f", 0.0444, 0.2482, 0.4868], ["H", "8f", -0.0011, 0.31, 0.4167], ["H", "8f", 0.0438, 0.1119, 0.8725], ["H", "8f", 0.0617, 0.0158, 0.634], ["H", "8f", 0.0614, 0.3489, 0.5672], ["H", "8f", 0.0972, 0.2177, 0.4223], ["Np", "8f", 0.2197, 0.4157, 0.1674], ["C", "8f", 0.0118, 0.0721, 0.561], ["F", "8f", 0.08, 0.4259, 0.1691], ["F", "8f", 0.1689, 0.1168, 0.2893], ["F", "8f", 0.1757, 0.1787, 0.9977], ["F", "8f", 0.18, 0.2717, 0.7047], ["F", "8f", 0.1976, 0.4515, 0.4279]], "relaxed_in": "r²SCAN+rVV10", "starting_structure": "a measured one from the Crystallography Open Database"}, "values": {"filled_shells": {"N 2p": {"electrons_per_atom": 3.9, "centre_eV": -7.77, "lower_mark_eV": -9.6, "upper_mark_eV": -4.3}, "H 1s": {"electrons_per_atom": 0.5, "centre_eV": -6.84, "lower_mark_eV": -10.1, "upper_mark_eV": -3.5}, "Np 6d": {"electrons_per_atom": 1.1, "centre_eV": -5.11, "lower_mark_eV": -5.8, "upper_mark_eV": -3.9}, "Np 5f": {"electrons_per_atom": 3.6, "centre_eV": -0.87, "lower_mark_eV": -4.3, "upper_mark_eV": -0.1}, "C 2p": {"electrons_per_atom": 2.9, "centre_eV": -5.75, "lower_mark_eV": -9.3, "upper_mark_eV": -3.3}, "F 2p": {"electrons_per_atom": 5.5, "centre_eV": -3.97, "lower_mark_eV": -5.4, "upper_mark_eV": -2.9}}, "shares_within_0.3_eV_of_the_valence_band_top_percent": {"Np 5f": 89, "F 2p": 9, "Np 6d": 1, "the rest": 1}, "shares_within_0.3_eV_of_the_conduction_band_bottom_percent": {"Np 5f": 92, "F 2p": 6, "Np 6d": 1, "the rest": 1}, "shares_of_the_highest_filled_state_percent": {"Np 5f": 86, "F 2p": 11, "Np 6d": 1, "the rest": 1}, "shares_of_the_lowest_empty_state_percent": {"Np 5f": 96, "F 2p": 2, "Np 6d": 1, "the rest": 1}, "other_spins_edge_below_the_valence_band_top_eV": 2.63, "other_spins_edge_above_the_conduction_band_bottom_eV": 0.95, "top_and_bottom_have_opposite_spins": false}, "ground_state": {"method": "r²SCAN+rVV10", "program": "our DFT code", "energy_above_hull_meV_per_atom": 31, "magnetic_order": "ferromagnetic", "kind_of_order_is_decided_in_this_method": false}, "notes_on_the_results": {"notes": ["What a shell has below the lowest energy that is counted, as in the 2s bands of N, O and F, is left out, so its count can be short. That limit may run through a band here, so the marks and centres of H 1s may depend on it.", "The remaining notes are on the crystal's structure and ground state.", "The magnetic order is undecided, since the lowest states are too close to rank with confidence."]}, "run_times": {"this_property": ["Our DFT code, r²SCAN+rVV10 single point with density of states (52 atoms, 48 k-points, 567-point k-mesh for the density of states, spin-polarised): 5.6 min on 16 vCPUs (AMD EPYC)."]}}